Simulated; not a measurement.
{"formula": "Sr11Os4O24", "space_group": "I4_1/a", "property": "orbital make-up of the electronic states", "method": {"name": "r²SCAN, with Löwdin's projections of the states", "program": "our DFT code", "known_error": "In our tests on 61 crystals, our DFT code and VASP agreed within 0.05 eV on a centre and 1 point on a share nine times in ten, but another choice of orbitals often changes a share by 10 to 60% of itself, and typically moves a centre by 0.1 eV, or by 0.3 for an early metal's d and 0.7 for a metal's p."}, "notes": ["Our DFT code projects the states on free atoms' orbitals, made orthogonal by Löwdin's method, and our own script averages over energy, so counts and shares are approximate.", "A shell's centre is the mean energy of the middle 80% of its filled states, over all its element's atoms, and its marks are the means around their 10% and 90% points. Its count includes its share of the bonds, so a formally empty shell has one too.", "What a shell has below the lowest energy that is counted, as in the 2s bands of N, O and F, is left out, so its count can be short.", "Energies are from the valence-band top, and states are counted down to −12 eV. A shell may have gaps between its marks, so its centre is a mean and needn't be a level. Weight in a distant band can pull a mark far out, and the centre too.", "The shares of the highest filled and the lowest empty state are means over any states that are degenerate with them. Those within 0.3 eV can differ, since a flatter band nearby can outweigh that state.", "The rest of the states lies in shells that aren't named, such as most elements' outer s, or in no orbital, as between the atoms. Most metals' empty p shells aren't projected on, so their neighbours' counts and shares take in part of that weight.", "The empty d shell of Sr is projected on for the shares, and not for the counts.", "The d shell of Sr is wide enough to take in part of the neighbours' states, so its weight in the filled states can be too high.", "These states are calculated without spin–orbit coupling, which would split Os 5d.", "The remaining notes are on the crystal's structure and ground state.", "The magnetic orders were compared without spin–orbit coupling, which is strong on Os, and can change which is lowest.", "r²SCAN can choose the wrong magnetic order, or give one to a crystal that really has none."], "caution": "The crystal's structure or ground state is in some doubt; see the notes after the results.", "values": {"filled_shells": {"Os 5d": {"electrons_per_atom": 4.9, "centre_eV": -5.83, "lower_mark_eV": -6.8, "upper_mark_eV": -1.2}, "O 2p": {"electrons_per_atom": 5.0, "centre_eV": -3.33, "lower_mark_eV": -6.2, "upper_mark_eV": -1.8}}, "shares_within_0.3_eV_of_the_valence_band_top_percent": {"O 2p": 46, "Os 5d": 45, "Sr 4d": 6, "the rest": 3}, "shares_within_0.3_eV_of_the_conduction_band_bottom_percent": {"Os 5d": 48, "O 2p": 44, "Sr 4d": 5, "the rest": 3}, "shares_of_the_highest_filled_state_percent": {"O 2p": 49, "Os 5d": 43, "Sr 4d": 4, "the rest": 3}, "shares_of_the_lowest_empty_state_percent": {"Os 5d": 48, "O 2p": 41, "Sr 4d": 7, "the rest": 4}}, "structure": {"origin_choice": 2, "cell": {"a": 11.692, "c": 16.028}, "sites": [["Sr", "4a", 0, 0.25, 0.125], ["Sr", "8e", 0, 0.25, 0.3617], ["Sr", "16f", 0.0239, 0.0366, 0.719], ["Sr", "16f", 0.2049, 0.0127, 0.1373], ["Os", "8c", 0, 0, 0], ["Os", "8d", 0, 0, 0.5], ["O", "16f", 0.013, 0.4758, 0.1175], ["O", "16f", 0.0758, 0.4221, 0.5841], ["O", "16f", 0.0966, 0.1267, 0.476], ["O", "16f", 0.1044, 0.4374, 0.4213], ["O", "16f", 0.1148, 0.1131, 0.9972], ["O", "16f", 0.1214, 0.3828, 0.9814]], "relaxed_in": "r²SCAN", "starting_structure": "a calculated one from the Materials Project"}, "ground_state": {"method": "r²SCAN", "program": "our DFT code", "energy_above_hull_meV_per_atom": 0, "magnetic_order": "antiferromagnetic", "kind_of_order_is_decided_in_this_method": false}, "notes_on_the_results": {"notes": ["The remaining notes are on the crystal's structure and ground state.", "The magnetic order is undecided, since the lowest states are too close to rank with confidence.", "The ground state's band edges weren't searched for again with spin–orbit coupling, so its gap with that may be too wide.", "Without a U, the gap in r²SCAN of a compound with moments on an open d shell can be several times too narrow."]}, "run_times": {"this_property": ["Our DFT code, r²SCAN single point with density of states, 2 runs (78 atoms, 4×4×4 k-mesh, 7×7×7 k-mesh for the density of states, spin-polarised): 90 min to 1.9 h each on 16 vCPUs (Intel Xeon).", "Of these, the runs added for the analysis of the shells (methods run: r²SCAN) used 24 vCPU-hours.", "Of these, the runs added for the analysis of the band edges (methods run: r²SCAN) used 30 vCPU-hours.", "A calculation may also rest on runs that weren't added for it."]}}